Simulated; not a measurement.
{"series": "Wet etching of Si(OH)₃–OSi(OH)₃, with 3 further water molecules", "what_changes": "the etchant", "about": "These values are gathered from the members' own records, and the series may have further members that aren't given here. A pair of members is compared in the methods that have both. The methods disagree on it if two put it in opposite orders, each by more than any stated margin, and it's otherwise too close to tell if one is within that margin. Signs are counted likewise. A percentage is null where the mean size is within the margin. Agreement between methods doesn't show that they're right.", "quantities": [{"quantity": "the free-energy barrier at 25 °C, in kJ/mol, as the largest rise from the separate reactants, their complex or an intermediate", "methods_and_checks": ["Each cluster is a free molecule, whose name gives the bond that breaks after a dash, or as atoms 1 and 2 of its SMILES, and one step's rate isn't a film's etch rate. The functionals' values are def2-TZVPD single points by PySCF 2.15.1, in SMD water unless another continuum is named, on B3LYP-D4's structures, which a learned potential proposed, and with B3LYP-D4's vibrations. Any CCSD(T) is Psi4 1.11's DLPNO, with MP2's correction to the basis limit and ωB97M-V's solvation. The separate reactants are the cluster alone, and the etchant with its waters, each at 1 mol/L but for water, which is pure. Every method's barrier is along the path whose top is the lowest found by ωB97M-V, though it may start from a minimum beside that path, and every method's highest free energy is on that same path, which needn't be the lowest by the other methods. These calculations missed their check against measurements. ωB97M-V's barriers are 13 kJ/mol (17%) off on average for molecules in water, and order 49 of 53 clearly different pairs rightly, but its differences are about as far off as the measured ones are large. Against films' etch rates it's 27 kJ/mol (30%) off for Si, Ge and their compounds, and 44 (54%) too low for metals' oxides. It orders only 24 of 35 clear pairs of films rightly, and wrongly makes nitride faster than silica in dilute HF, and Ge slower than Si in H₂O₂.", {"for": ["H₃O⁺ (hydrolysis)"], "about": "H₃O⁺ has to stay beside the bond, and one of its own few waters attacks, so its barrier is probably higher than in a bath. "}, {"for": ["H₃O⁺ (hydrolysis)", "water, helped by HF", "water, helped by F⁻", "water, helped by H₃PO₄", "water, helped by H₂PO₄⁻", "water, helped by H₂SO₄", "water, helped by NH₃", "water, helped by NH₄⁺", "water, helped by ethylenediamine", "OH⁻ with N(CH₃)₄⁺", "water, helped by acetic acid"], "about": "Water's own path also runs in such a bath, so a barrier above water's doesn't mean that this etchant slows the step."}, {"for": ["two HF", "HF with H₃O⁺", "F⁻ with NH₄⁺", "HF₂⁻ with NH₄⁺", "HF with HCl", "HF with acetic acid", "HF with H₃PO₄", "H₃PO₄ with H₃O⁺", "H₂SO₄", "water, helped by H₂SO₄", "HCl", "OH⁻ with N(CH₃)₄⁺"], "about": "The etchant's parts start together, and the cost of bringing them together from a dilute bath is left out."}], "members": [{"member": "water", "note": "Associative.", "ωB97M-V": 82.0, "PBE0-D3(BJ)": 79.7, "r²SCAN-D4": 75.2, "LC-ωPBE-D3(BJ)": 78.9, "CCSD(T)": 92.7, "ωB97M-V in C-PCM": 86.3}, {"member": "H₃O⁺ (hydrolysis)", "note": "Associative.", "PBE0-D3(BJ)": 89.9, "r²SCAN-D4": 83.6, "LC-ωPBE-D3(BJ)": 90.8, "CCSD(T)": 94.7, "ωB97M-V in C-PCM": 87.2}, {"member": "HF", "note": "Associative.", "ωB97M-V": 58.3, "PBE0-D3(BJ)": 54.5, "r²SCAN-D4": 47.8, "LC-ωPBE-D3(BJ)": 59.5, "CCSD(T)": 71.1, "ωB97M-V in C-PCM": 62.7}, {"member": "F⁻", "note": "Associative.", "ωB97M-V": 54.3, "PBE0-D3(BJ)": 62.9, "r²SCAN-D4": 57.6, "LC-ωPBE-D3(BJ)": 63.0, "CCSD(T)": 52.8, "ωB97M-V in C-PCM": 54.6}, {"member": "HF₂⁻", "note": "Associative.", "ωB97M-V": 48.5, "PBE0-D3(BJ)": 51.3, "r²SCAN-D4": 45.5, "LC-ωPBE-D3(BJ)": 54.6, "CCSD(T)": 60.5, "ωB97M-V in C-PCM": 49.4}, {"member": "two HF", "note": "Associative. Its zero leaves out the coming together of HF and HF from a dilute bath, whose free energy is +4 kJ/mol by ωB97M-V at 1 mol/L, from three waters round each.", "ωB97M-V": 50.6, "PBE0-D3(BJ)": 50.2, "r²SCAN-D4": 42.7, "LC-ωPBE-D3(BJ)": 56.2, "ωB97M-V in C-PCM": 57.0}, {"member": "H₂F₃⁻", "note": "Associative.", "ωB97M-V": 35.8, "PBE0-D3(BJ)": 41.7, "r²SCAN-D4": 40.8, "LC-ωPBE-D3(BJ)": 40.0, "ωB97M-V in C-PCM": 39.1}, {"member": "HF with H₃O⁺", "note": "Associative. Its zero leaves out the coming together of HF and H₃O⁺ from a dilute bath, whose free energy is +21 kJ/mol by ωB97M-V at 1 mol/L, from three waters round each.", "ωB97M-V": 58.0, "PBE0-D3(BJ)": 58.3, "r²SCAN-D4": 52.3, "LC-ωPBE-D3(BJ)": 63.3, "CCSD(T)": 66.4, "ωB97M-V in C-PCM": 54.9}, {"member": "F⁻ with NH₄⁺", "note": "Associative. Its zero leaves out the coming together of F⁻ and NH₄⁺ from a dilute bath, whose free energy is −6 kJ/mol by ωB97M-V at 1 mol/L, from three waters round each.", "ωB97M-V": 58.8, "PBE0-D3(BJ)": 57.4, "r²SCAN-D4": 53.1, "LC-ωPBE-D3(BJ)": 68.6, "ωB97M-V in C-PCM": 51.7}, {"member": "HF₂⁻ with NH₄⁺", "note": "Associative. Its zero leaves out the coming together of HF₂⁻ and NH₄⁺ from a dilute bath, whose free energy is +11 kJ/mol by ωB97M-V at 1 mol/L, from three waters round each.", "ωB97M-V": 36.7, "PBE0-D3(BJ)": 47.6, "r²SCAN-D4": 45.0, "LC-ωPBE-D3(BJ)": 43.4, "ωB97M-V in C-PCM": 39.7}, {"member": "HF with HCl", "note": "Associative. Its zero leaves out the coming together of Cl⁻, H₃O⁺ and HF from a dilute bath, whose free energy is +45 kJ/mol by ωB97M-V at 1 mol/L, from three waters round each.", "ωB97M-V": 48.8, "PBE0-D3(BJ)": 49.5, "r²SCAN-D4": 42.8, "LC-ωPBE-D3(BJ)": 53.5, "ωB97M-V in C-PCM": 51.2}, {"member": "HF with acetic acid", "note": "Associative. Its zero leaves out the coming together of C₂H₄O₂ and HF from a dilute bath, whose free energy is +5 kJ/mol by ωB97M-V at 1 mol/L, from three waters round each.", "ωB97M-V": 48.8, "PBE0-D3(BJ)": 48.6, "r²SCAN-D4": 39.0, "LC-ωPBE-D3(BJ)": 52.5, "ωB97M-V in C-PCM": 58.4}, {"member": "HF with H₃PO₄", "note": "Associative. Its zero leaves out the coming together of HF and H₃PO₄ from a dilute bath, whose free energy is +3 kJ/mol by ωB97M-V at 1 mol/L, from three waters round each.", "ωB97M-V": 59.7, "PBE0-D3(BJ)": 54.4, "r²SCAN-D4": 47.2, "LC-ωPBE-D3(BJ)": 61.7, "ωB97M-V in C-PCM": 64.8}, {"member": "water, helped by HF", "note": "Associative.", "ωB97M-V": 90.3, "PBE0-D3(BJ)": 82.4, "r²SCAN-D4": 71.5, "LC-ωPBE-D3(BJ)": 87.2, "ωB97M-V in C-PCM": 98.0}, {"member": "water, helped by F⁻", "note": "Associative.", "ωB97M-V": 75.7, "PBE0-D3(BJ)": 72.0, "r²SCAN-D4": 66.4, "LC-ωPBE-D3(BJ)": 80.9, "ωB97M-V in C-PCM": 66.3}, {"member": "H₃PO₄", "note": "Associative.", "ωB97M-V": 74.7, "PBE0-D3(BJ)": 79.2, "r²SCAN-D4": 76.6, "LC-ωPBE-D3(BJ)": 73.6, "ωB97M-V in C-PCM": 72.4}, {"member": "H₂PO₄⁻", "note": "Associative.", "ωB97M-V": 65.9, "PBE0-D3(BJ)": 68.6, "r²SCAN-D4": 64.6, "LC-ωPBE-D3(BJ)": 64.7, "ωB97M-V in C-PCM": 67.9}, {"member": "H₃PO₄ with H₃O⁺", "note": "Associative. Its zero leaves out the coming together of H₃PO₄ and H₃O⁺ from a dilute bath, whose free energy is +10 kJ/mol by ωB97M-V at 1 mol/L, from three waters round each.", "ωB97M-V": 79.0, "PBE0-D3(BJ)": 68.0, "r²SCAN-D4": 64.3, "LC-ωPBE-D3(BJ)": 77.0, "ωB97M-V in C-PCM": 88.0}, {"member": "water, helped by H₃PO₄", "note": "Associative. Its record lists a doubt.", "ωB97M-V": 90.8, "PBE0-D3(BJ)": 99.6, "r²SCAN-D4": 90.3, "LC-ωPBE-D3(BJ)": 90.0, "ωB97M-V in C-PCM": 92.7}, {"member": "water, helped by H₂PO₄⁻", "note": "Associative.", "ωB97M-V": 66.7, "PBE0-D3(BJ)": 71.9, "r²SCAN-D4": 68.8, "LC-ωPBE-D3(BJ)": 64.6, "ωB97M-V in C-PCM": 69.9}, {"member": "H₂SO₄", "note": "Associative. Its zero leaves out the coming together of HSO₄⁻ and H₃O⁺ from a dilute bath, whose free energy is +21 kJ/mol by ωB97M-V at 1 mol/L, from three waters round each.", "ωB97M-V": 63.5, "PBE0-D3(BJ)": 61.6, "r²SCAN-D4": 55.0, "LC-ωPBE-D3(BJ)": 62.5, "ωB97M-V in C-PCM": 66.1}, {"member": "water, helped by H₂SO₄", "note": "Associative. Its zero leaves out the coming together of HSO₄⁻ and H₃O⁺ from a dilute bath, whose free energy is +13 kJ/mol by ωB97M-V at 1 mol/L, from three waters round each.", "ωB97M-V": 70.8, "PBE0-D3(BJ)": 76.3, "r²SCAN-D4": 71.6, "LC-ωPBE-D3(BJ)": 74.4, "ωB97M-V in C-PCM": 64.9}, {"member": "HCl", "note": "Associative. Its zero leaves out the coming together of Cl⁻ and H₃O⁺ from a dilute bath, whose free energy is +22 kJ/mol by ωB97M-V at 1 mol/L, from three waters round each.", "ωB97M-V": 79.6, "PBE0-D3(BJ)": 92.5, "r²SCAN-D4": 92.8, "LC-ωPBE-D3(BJ)": 82.5, "ωB97M-V in C-PCM": 76.5}, {"member": "NH₃", "note": "Associative.", "ωB97M-V": 100.2, "PBE0-D3(BJ)": 92.2, "r²SCAN-D4": 88.1, "LC-ωPBE-D3(BJ)": 100.0, "ωB97M-V in C-PCM": 100.1}, {"member": "water, helped by NH₃", "note": "Associative.", "ωB97M-V": 53.9, "PBE0-D3(BJ)": 61.0, "r²SCAN-D4": 60.7, "LC-ωPBE-D3(BJ)": 56.8, "ωB97M-V in C-PCM": 55.7}, {"member": "water, helped by NH₄⁺", "note": "Associative.", "ωB97M-V": 92.2, "PBE0-D3(BJ)": 83.6, "r²SCAN-D4": 72.9, "LC-ωPBE-D3(BJ)": 91.6, "ωB97M-V in C-PCM": 92.6}, {"member": "water, helped by ethylenediamine", "note": "Associative.", "ωB97M-V": 40.2, "PBE0-D3(BJ)": 52.9, "r²SCAN-D4": 49.2, "LC-ωPBE-D3(BJ)": 45.5, "ωB97M-V in C-PCM": 43.4}, {"member": "OH⁻ with N(CH₃)₄⁺", "note": "Associative. Its zero leaves out the coming together of C₄H₁₂N⁺ and OH⁻ from a dilute bath, whose free energy is +6 kJ/mol by ωB97M-V at 1 mol/L, from three waters round each.", "ωB97M-V": 58.3, "PBE0-D3(BJ)": 58.1, "r²SCAN-D4": 53.5, "LC-ωPBE-D3(BJ)": 55.7, "ωB97M-V in C-PCM": 56.3}, {"member": "HO₂⁻, keeping its O–O bond", "note": "Associative.", "ωB97M-V": 58.7, "PBE0-D3(BJ)": 64.6, "r²SCAN-D4": 59.2, "LC-ωPBE-D3(BJ)": 63.1, "ωB97M-V in C-PCM": 58.4}, {"member": "H₂O₂, keeping its O–O bond", "note": "Associative.", "ωB97M-V": 75.2, "PBE0-D3(BJ)": 76.8, "r²SCAN-D4": 68.7, "LC-ωPBE-D3(BJ)": 80.9, "ωB97M-V in C-PCM": 77.0}, {"member": "acetic acid", "note": "Associative.", "ωB97M-V": 72.8, "PBE0-D3(BJ)": 73.2, "r²SCAN-D4": 68.8, "LC-ωPBE-D3(BJ)": 77.2, "ωB97M-V in C-PCM": 71.6}, {"member": "water, helped by acetic acid", "note": "Associative.", "ωB97M-V": 90.8, "PBE0-D3(BJ)": 83.1, "r²SCAN-D4": 72.6, "LC-ωPBE-D3(BJ)": 89.5, "ωB97M-V in C-PCM": 92.7}]}, {"quantity": "the path's highest free energy above the separate reactants at 25 °C, in kJ/mol", "methods_and_checks": ["Each cluster is a free molecule, whose name gives the bond that breaks after a dash, or as atoms 1 and 2 of its SMILES, and one step's rate isn't a film's etch rate. The functionals' values are def2-TZVPD single points by PySCF 2.15.1, in SMD water unless another continuum is named, on B3LYP-D4's structures, which a learned potential proposed, and with B3LYP-D4's vibrations. Any CCSD(T) is Psi4 1.11's DLPNO, with MP2's correction to the basis limit and ωB97M-V's solvation. The separate reactants are the cluster alone, and the etchant with its waters, each at 1 mol/L but for water, which is pure. Every method's barrier is along the path whose top is the lowest found by ωB97M-V, though it may start from a minimum beside that path, and every method's highest free energy is on that same path, which needn't be the lowest by the other methods. These calculations missed their check against measurements. ωB97M-V's barriers are 13 kJ/mol (17%) off on average for molecules in water, and order 49 of 53 clearly different pairs rightly, but its differences are about as far off as the measured ones are large. Against films' etch rates it's 27 kJ/mol (30%) off for Si, Ge and their compounds, and 44 (54%) too low for metals' oxides. It orders only 24 of 35 clear pairs of films rightly, and wrongly makes nitride faster than silica in dilute HF, and Ge slower than Si in H₂O₂.", {"for": ["H₃O⁺ (hydrolysis)"], "about": "H₃O⁺ has to stay beside the bond, and one of its own few waters attacks, so its barrier is probably higher than in a bath. "}, {"for": ["H₃O⁺ (hydrolysis)", "water, helped by HF", "water, helped by F⁻", "water, helped by H₃PO₄", "water, helped by H₂PO₄⁻", "water, helped by H₂SO₄", "water, helped by NH₃", "water, helped by NH₄⁺", "water, helped by ethylenediamine", "OH⁻ with N(CH₃)₄⁺", "water, helped by acetic acid"], "about": "Water's own path also runs in such a bath, so a barrier above water's doesn't mean that this etchant slows the step."}, {"for": ["two HF", "HF with H₃O⁺", "F⁻ with NH₄⁺", "HF₂⁻ with NH₄⁺", "HF with HCl", "HF with acetic acid", "HF with H₃PO₄", "H₃PO₄ with H₃O⁺", "H₂SO₄", "water, helped by H₂SO₄", "HCl", "OH⁻ with N(CH₃)₄⁺"], "about": "The etchant's parts start together, and the cost of bringing them together from a dilute bath is left out."}], "members": [{"member": "water", "ωB97M-V": 82.0, "PBE0-D3(BJ)": 72.5, "r²SCAN-D4": 66.1, "LC-ωPBE-D3(BJ)": 78.9, "CCSD(T)": 92.7, "ωB97M-V in C-PCM": 84.5}, {"member": "H₃O⁺ (hydrolysis)", "PBE0-D3(BJ)": 89.9, "r²SCAN-D4": 83.6, "LC-ωPBE-D3(BJ)": 90.8, "CCSD(T)": 94.7, "ωB97M-V in C-PCM": 87.2}, {"member": "HF", "ωB97M-V": 58.3, "PBE0-D3(BJ)": 54.5, "r²SCAN-D4": 47.8, "LC-ωPBE-D3(BJ)": 59.5, "CCSD(T)": 71.1, "ωB97M-V in C-PCM": 62.7}, {"member": "F⁻", "ωB97M-V": 49.9, "PBE0-D3(BJ)": 49.4, "r²SCAN-D4": 39.9, "LC-ωPBE-D3(BJ)": 61.9, "CCSD(T)": 52.6, "ωB97M-V in C-PCM": 40.8}, {"member": "HF₂⁻", "ωB97M-V": 48.5, "PBE0-D3(BJ)": 44.0, "r²SCAN-D4": 32.7, "LC-ωPBE-D3(BJ)": 54.6, "CCSD(T)": 60.5, "ωB97M-V in C-PCM": 43.9}, {"member": "two HF", "ωB97M-V": 50.6, "PBE0-D3(BJ)": 50.2, "r²SCAN-D4": 42.7, "LC-ωPBE-D3(BJ)": 56.2, "ωB97M-V in C-PCM": 57.0}, {"member": "H₂F₃⁻", "ωB97M-V": 32.0, "PBE0-D3(BJ)": 33.2, "r²SCAN-D4": 24.4, "LC-ωPBE-D3(BJ)": 40.0, "ωB97M-V in C-PCM": 38.5}, {"member": "HF with H₃O⁺", "ωB97M-V": 58.0, "PBE0-D3(BJ)": 58.3, "r²SCAN-D4": 52.3, "LC-ωPBE-D3(BJ)": 63.3, "CCSD(T)": 66.4, "ωB97M-V in C-PCM": 54.9}, {"member": "F⁻ with NH₄⁺", "ωB97M-V": 58.8, "PBE0-D3(BJ)": 57.4, "r²SCAN-D4": 52.5, "LC-ωPBE-D3(BJ)": 68.6, "ωB97M-V in C-PCM": 51.7}, {"member": "HF₂⁻ with NH₄⁺", "ωB97M-V": 35.3, "PBE0-D3(BJ)": 38.2, "r²SCAN-D4": 33.2, "LC-ωPBE-D3(BJ)": 43.4, "ωB97M-V in C-PCM": 36.1}, {"member": "HF with HCl", "ωB97M-V": 48.8, "PBE0-D3(BJ)": 49.5, "r²SCAN-D4": 42.8, "LC-ωPBE-D3(BJ)": 53.5, "ωB97M-V in C-PCM": 51.2}, {"member": "HF with acetic acid", "ωB97M-V": 48.8, "PBE0-D3(BJ)": 48.6, "r²SCAN-D4": 38.4, "LC-ωPBE-D3(BJ)": 52.5, "ωB97M-V in C-PCM": 58.4}, {"member": "HF with H₃PO₄", "ωB97M-V": 59.7, "PBE0-D3(BJ)": 54.4, "r²SCAN-D4": 47.2, "LC-ωPBE-D3(BJ)": 61.7, "ωB97M-V in C-PCM": 64.8}, {"member": "water, helped by HF", "ωB97M-V": 90.3, "PBE0-D3(BJ)": 82.4, "r²SCAN-D4": 70.2, "LC-ωPBE-D3(BJ)": 87.2, "ωB97M-V in C-PCM": 98.0}, {"member": "water, helped by F⁻", "ωB97M-V": 75.7, "PBE0-D3(BJ)": 71.1, "r²SCAN-D4": 61.2, "LC-ωPBE-D3(BJ)": 80.9, "ωB97M-V in C-PCM": 64.3}, {"member": "H₃PO₄", "ωB97M-V": 74.7, "PBE0-D3(BJ)": 72.1, "r²SCAN-D4": 67.2, "LC-ωPBE-D3(BJ)": 73.6, "ωB97M-V in C-PCM": 69.2}, {"member": "H₂PO₄⁻", "ωB97M-V": 55.5, "PBE0-D3(BJ)": 49.3, "r²SCAN-D4": 44.0, "LC-ωPBE-D3(BJ)": 53.1, "ωB97M-V in C-PCM": 46.5}, {"member": "H₃PO₄ with H₃O⁺", "ωB97M-V": 79.0, "PBE0-D3(BJ)": 68.0, "r²SCAN-D4": 64.3, "LC-ωPBE-D3(BJ)": 77.0, "ωB97M-V in C-PCM": 88.0}, {"member": "water, helped by H₃PO₄", "ωB97M-V": 90.8, "PBE0-D3(BJ)": 88.7, "r²SCAN-D4": 77.5, "LC-ωPBE-D3(BJ)": 89.9, "ωB97M-V in C-PCM": 92.1}, {"member": "water, helped by H₂PO₄⁻", "ωB97M-V": 52.2, "PBE0-D3(BJ)": 46.6, "r²SCAN-D4": 41.2, "LC-ωPBE-D3(BJ)": 49.3, "ωB97M-V in C-PCM": 44.6}, {"member": "H₂SO₄", "ωB97M-V": 63.5, "PBE0-D3(BJ)": 61.6, "r²SCAN-D4": 55.0, "LC-ωPBE-D3(BJ)": 62.5, "ωB97M-V in C-PCM": 66.1}, {"member": "water, helped by H₂SO₄", "ωB97M-V": 70.8, "PBE0-D3(BJ)": 73.2, "r²SCAN-D4": 68.2, "LC-ωPBE-D3(BJ)": 74.4, "ωB97M-V in C-PCM": 64.9}, {"member": "HCl", "ωB97M-V": 78.3, "PBE0-D3(BJ)": 84.0, "r²SCAN-D4": 85.4, "LC-ωPBE-D3(BJ)": 81.6, "ωB97M-V in C-PCM": 75.8}, {"member": "NH₃", "ωB97M-V": 100.2, "PBE0-D3(BJ)": 92.2, "r²SCAN-D4": 85.2, "LC-ωPBE-D3(BJ)": 100.0, "ωB97M-V in C-PCM": 100.1}, {"member": "water, helped by NH₃", "ωB97M-V": 53.9, "PBE0-D3(BJ)": 50.7, "r²SCAN-D4": 44.5, "LC-ωPBE-D3(BJ)": 55.6, "ωB97M-V in C-PCM": 55.7}, {"member": "water, helped by NH₄⁺", "ωB97M-V": 92.2, "PBE0-D3(BJ)": 83.6, "r²SCAN-D4": 72.9, "LC-ωPBE-D3(BJ)": 91.6, "ωB97M-V in C-PCM": 92.6}, {"member": "water, helped by ethylenediamine", "ωB97M-V": 40.2, "PBE0-D3(BJ)": 38.9, "r²SCAN-D4": 32.0, "LC-ωPBE-D3(BJ)": 41.0, "ωB97M-V in C-PCM": 43.4}, {"member": "OH⁻ with N(CH₃)₄⁺", "ωB97M-V": 22.8, "PBE0-D3(BJ)": 16.9, "r²SCAN-D4": 10.9, "LC-ωPBE-D3(BJ)": 22.4, "ωB97M-V in C-PCM": 9.5}, {"member": "HO₂⁻, keeping its O–O bond", "ωB97M-V": 48.6, "PBE0-D3(BJ)": 45.8, "r²SCAN-D4": 38.1, "LC-ωPBE-D3(BJ)": 56.9, "ωB97M-V in C-PCM": 40.0}, {"member": "H₂O₂, keeping its O–O bond", "ωB97M-V": 75.2, "PBE0-D3(BJ)": 76.8, "r²SCAN-D4": 68.7, "LC-ωPBE-D3(BJ)": 80.9, "ωB97M-V in C-PCM": 77.0}, {"member": "acetic acid", "ωB97M-V": 72.8, "PBE0-D3(BJ)": 72.6, "r²SCAN-D4": 68.5, "LC-ωPBE-D3(BJ)": 77.2, "ωB97M-V in C-PCM": 71.6}, {"member": "water, helped by acetic acid", "ωB97M-V": 90.8, "PBE0-D3(BJ)": 83.1, "r²SCAN-D4": 71.7, "LC-ωPBE-D3(BJ)": 89.5, "ωB97M-V in C-PCM": 92.7}]}, {"quantity": "the free energy of the whole reaction with the neutral reagent, between separate molecules with no explicit water at 25 °C, in kJ/mol", "methods_and_checks": ["Each cluster is a free molecule, whose name gives the bond that breaks after a dash, or as atoms 1 and 2 of its SMILES, and one step's rate isn't a film's etch rate. The functionals' values are def2-TZVPD single points by PySCF 2.15.1, in SMD water unless another continuum is named, on B3LYP-D4's structures, which a learned potential proposed, and with B3LYP-D4's vibrations. Any CCSD(T) is Psi4 1.11's DLPNO, with MP2's correction to the basis limit and ωB97M-V's solvation. The separate reactants are the cluster alone, and the etchant with its waters, each at 1 mol/L but for water, which is pure.", "Against eight measured equilibria, ωB97M-V's net reactions are 28 kJ/mol (109%) too favourable for the four in which HF replaces a borate's OH, and 6 (47%) off on average for the rest.", {"for": ["HF"], "about": "Against the NBS tables (Wagman et al., J. Phys. Chem. Ref. Data 11, Suppl. 2, 1982), ωB97M-V in SMD hydrates a lone HF 14 kJ/mol (43%) too weakly, and a water 4 kJ/mol (16%) too strongly, which by itself makes the side with HF too high."}], "members": [{"member": "water", "ωB97M-V": 0.0, "PBE0-D3(BJ)": 0.2, "r²SCAN-D4": -0.7, "LC-ωPBE-D3(BJ)": 1.8, "CCSD(T)": 1.7, "ωB97M-V in C-PCM": 1.0}, {"member": "HF", "ωB97M-V": -34.1, "PBE0-D3(BJ)": -32.7, "r²SCAN-D4": -37.0, "LC-ωPBE-D3(BJ)": -31.2, "CCSD(T)": -33.4, "ωB97M-V in C-PCM": -30.8}, {"member": "H₃PO₄", "ωB97M-V": 7.5, "PBE0-D3(BJ)": 7.2, "r²SCAN-D4": 7.6, "LC-ωPBE-D3(BJ)": 7.4, "CCSD(T)": 7.5, "ωB97M-V in C-PCM": 6.6}, {"member": "H₂SO₄", "ωB97M-V": 14.4, "PBE0-D3(BJ)": 14.5, "r²SCAN-D4": 14.3, "LC-ωPBE-D3(BJ)": 14.8, "CCSD(T)": 14.8, "ωB97M-V in C-PCM": 15.3}, {"member": "HCl", "ωB97M-V": 9.8, "PBE0-D3(BJ)": 4.8, "r²SCAN-D4": 8.6, "LC-ωPBE-D3(BJ)": 9.8, "CCSD(T)": 12.0, "ωB97M-V in C-PCM": 16.2}, {"member": "NH₃", "ωB97M-V": 44.4, "PBE0-D3(BJ)": 42.4, "r²SCAN-D4": 46.5, "LC-ωPBE-D3(BJ)": 43.0, "CCSD(T)": 46.6, "ωB97M-V in C-PCM": 51.0}, {"member": "H₂O₂, keeping its O–O bond", "ωB97M-V": 23.8, "PBE0-D3(BJ)": 25.3, "r²SCAN-D4": 21.1, "LC-ωPBE-D3(BJ)": 28.0, "CCSD(T)": 24.5, "ωB97M-V in C-PCM": 23.8}, {"member": "acetic acid", "ωB97M-V": 23.3, "PBE0-D3(BJ)": 25.1, "r²SCAN-D4": 23.9, "LC-ωPBE-D3(BJ)": 25.9, "CCSD(T)": 24.3, "ωB97M-V in C-PCM": 24.3}], "agreement": {"margin": 4.0, "all methods": {"on_each_member's_sign": {"agree": 7, "disagree": 0, "too_close_to_tell": 1}, "on_each_pair's_order": {"agree": 25, "disagree": 0, "too_close_to_tell": 3}}, "PBE0-D3(BJ) against ωB97M-V": {"on_each_member's_sign": {"agree": 7, "disagree": 0, "too_close_to_tell": 1}, "on_each_pair's_order": {"agree": 26, "disagree": 0, "too_close_to_tell": 2}, "mean_difference": -0.288, "mean_absolute_difference_as_percent_of_the_mean_size": 7.8, "mean_absolute_difference_in_changes_between_members_as_percent_of_their_mean_size": 9.8}, "r²SCAN-D4 against ωB97M-V": {"on_each_member's_sign": {"agree": 7, "disagree": 0, "too_close_to_tell": 1}, "on_each_pair's_order": {"agree": 26, "disagree": 0, "too_close_to_tell": 2}, "mean_difference": -0.6, "mean_absolute_difference_as_percent_of_the_mean_size": 6.6, "mean_absolute_difference_in_changes_between_members_as_percent_of_their_mean_size": 7.8}, "LC-ωPBE-D3(BJ) against ωB97M-V": {"on_each_member's_sign": {"agree": 7, "disagree": 0, "too_close_to_tell": 1}, "on_each_pair's_order": {"agree": 26, "disagree": 0, "too_close_to_tell": 2}, "mean_difference": 1.3, "mean_absolute_difference_as_percent_of_the_mean_size": 8.5, "mean_absolute_difference_in_changes_between_members_as_percent_of_their_mean_size": 8.8}, "CCSD(T) against ωB97M-V": {"on_each_member's_sign": {"agree": 7, "disagree": 0, "too_close_to_tell": 1}, "on_each_pair's_order": {"agree": 25, "disagree": 0, "too_close_to_tell": 3}, "mean_difference": 1.11, "mean_absolute_difference_as_percent_of_the_mean_size": 5.7, "mean_absolute_difference_in_changes_between_members_as_percent_of_their_mean_size": 3.8}, "ωB97M-V in C-PCM against ωB97M-V": {"on_each_member's_sign": {"agree": 7, "disagree": 0, "too_close_to_tell": 1}, "on_each_pair's_order": {"agree": 25, "disagree": 0, "too_close_to_tell": 3}, "mean_difference": 2.29, "mean_absolute_difference_as_percent_of_the_mean_size": 12.8, "mean_absolute_difference_in_changes_between_members_as_percent_of_their_mean_size": 12.7}}}]}